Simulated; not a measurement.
{"formula": "ErPaMoO6", "space_group": "P4_2nm", "property": "band gap", "method": {"name": "HSE06, without phonons or spin–orbit coupling", "program": "our DFT code", "known_error": "In our one test on a magnet of a 4d or 5d metal HSE06's gap was about 2 eV wider than the measured one, and in 44 magnetic insulators of 3d metals it missed by 0.7 eV on average."}, "notes": ["The least direct gap is taken within one spin.", "Real 4f levels can lie within the gap, and absorb light below it.", "Spin–orbit coupling, which is left out, may change this gap.", "The remaining notes are on the crystal's structure and ground state.", "Few compounds of Pa have been made, so a missing competing phase is likelier than usual.", "Er is calculated as trivalent, with its 4f electrons held in the core, so their moment and levels are left out. Its PAW file is pslibrary's, regenerated with an added f projector that was set by agreement with VASP.", "The ground state's values with spin–orbit coupling are our DFT code's without it, plus the changes that VASP finds in r²SCAN, since our DFT code can't add it with our PAW files that hold 4f electrons in the core.", "r²SCAN can choose the wrong magnetic order, or give one to a crystal that really has none."], "caution": "Some of these results are doubtful; see the notes after them.", "structure": {"cell": {"a": 4.939, "c": 10.123}, "sites": [["Er", "2a", 0, 0, 0], ["Pa", "2a", 0, 0, 0.3349], ["Mo", "2a", 0, 0, 0.6675], ["O", "4c", 0.1847, 0.1847, 0.5105], ["O", "4c", 0.1908, 0.1908, 0.8246], ["O", "4c", 0.2097, 0.2097, 0.172]], "relaxed_in": "r²SCAN", "starting_structure": "a calculated one from the Alexandria database"}, "values": {"band_gap_eV": 1.8, "gap_type": "indirect", "valence_top_at": "A", "conduction_bottom_at": "R", "least_direct_gap_eV": 1.84, "least_direct_gap_at": "R", "band_gap_with_spin_orbit_eV": null}, "ground_state": {"method": "r²SCAN", "program": "our DFT code", "energy_above_hull_meV_per_atom": 188, "band_gap_eV": 0.5, "band_gap_with_spin_orbit_eV": 0.49, "magnetic_order_without_4f_moments": "ferromagnetic", "kind_of_order_is_decided_in_this_method": false}, "notes_on_the_results": {"notes": ["Both edges belong to the majority spin.", "HSE06 can hold up moments and open a false gap in a compound of a 4d or 5d metal that is really a metal, as many ruthenates and molybdates are.", "HSE06 with spin–orbit coupling isn't set up here for magnets. The change that the coupling makes in VASP's r²SCAN would leave a gap of 1.79 eV, but what it does to this partly filled shell there needn't hold in HSE06.", "The remaining notes are on the crystal's structure and ground state.", "The magnetic order is undecided, since an order that lay near or below parallel spins in rougher runs has no final run on this structure.", "A distortion to a lower symmetry strains the crystal by up to 0.7% and shifts atoms by up to 0.04 Å, which is averaged out in the structure that is given.", "The ground state's band edges weren't searched for again with spin–orbit coupling, so its gap with that may be too wide."]}, "run_times": {"this_property": ["Our DFT code, HSE06 single point with band energies (18 atoms, 36 k-points, bands at 11 k-points, spin-polarised): 8.4 min on 16 vCPUs (Intel Xeon)."]}}